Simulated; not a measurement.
{"material": "amorphous SiO₂/largely crystalline HfO₂ with an oxide layer of 50% Ce and 50% Yb, at 3.6×10¹⁴ cations/cm²", "family": "thinner and thicker dipole layers between amorphous silica and largely crystalline hafnia", "design": {"dopant": "Ce", "codopant": "Yb", "share": 50, "cations": 4}, "added_cations_1e14_per_cm2": {"Ce": 1.81, "Yb": 1.81}, "method": "Learned potentials made this structure. NEP89 quenched the two films, and PET-MAD relaxed them, and then, with every mass set to 25 u, melted the middle of the stack at 5000 K, held it at 3200 K for 4.5 ps, cooled it to 1400 K in 9 ps and then to 100 K, and relaxed it. r²SCAN in VASP at 420 eV (PAW, Γ point, dipole correction) then relaxed it for up to 12 steps, towards 0.12 eV/Å. Atoms tagged 0 stayed where the potentials put them, and those tagged 2 moved as one body. A threshold shift is the vacuum step of a blank, which is the same stack with a layer of HfO₂, less this stack's. The learned potential is poor for open 4f shells, so it melted Lu in place of Yb, and only the DFT relaxation tells the two apart. There Yb is trivalent, with its 4f electrons held in the core, so their levels are left out of the gap. Our DFT code has no PAW file of Eu, Gd or Yb with 4f in the core, so VASP calculated these cells. The undoped ones are our DFT code's. The blank's layer has as many cations as this one. What HSE06 adds to the blank is taken from a blank with eight. No cell was tested for whether bonds still join the silica to the hafnia.", "check_against_measurements": "At this dose the method failed its check. With La, Al and Y, mean shifts from the blank were 0.165 V off, where predicting no shift gives 0.166, though the three came out in the measured order. From the stack with no layer, which wasn't the check's zero, they were 0.05 V off. The measured values were interpolated or scaled from other doses, and the other elements and quantities are unchecked at this one. No measured shift was compared for Ce. No measured shift was compared for Yb.", "limits": "There is no silicon channel, gate metal or fixed charge, and the layer was put at the interface by hand. The potentials have no explicit long-range electrostatics. PET-MAD's energies favour large dipoles more than r²SCAN's do, so it probably exaggerates differences between layers. The slab's free faces can set its gap. The melt's height is fixed by an assumed volume for each oxide, which the added thickness mostly repeats.", "note": "This is one small glass. Its step scatters from glass to glass by 0.6 to 1.2 V, depending on the layer, so only the mean of many is a prediction. A state's shares are of its weight inside VASP's PAW spheres, and another division would give other shares.", "zero_of_the_shifts": "The blank only adds HfO₂ to HfO₂, which should shift nothing, yet its vacuum step lies 0.21 ± 0.05 V from that of the stack with no layer, for an unknown cause. So the zero of these shifts is unsure by about that much, and those from the blank were mostly more negative than the measured ones.", "threshold_shift_of_all_cells_V": {"mean": -0.228, "standard_error": 0.074, "cells": 122, "mean_from_the_stack_with_no_layer": -0.015}, "r2SCAN": {"vacuum_step_hafnia_less_silica_eV": -1.2, "slab_gap_eV": 1.512, "highest_filled_state_shares": {"O": 0.89, "Si": 0.0, "Hf": 0.05, "Ce": 0.0, "Yb": 0.06}, "lowest_empty_state_shares": {"O": 0.01, "Si": 0.0, "Hf": 0.0, "Ce": 0.99, "Yb": 0.0}, "threshold_shift_V": 0.201, "largest_force_left_eV_per_angstrom": 0.413, "dopants": {"Ce": {"effective_coordination_number": 3.99, "oxygen_bond_angstrom": 2.17, "share_of_its_oxygens_on_Si": 0.2, "share_of_its_oxygens_on_Hf": 0.9}, "Yb": {"effective_coordination_number": 5.2, "oxygen_bond_angstrom": 2.185, "share_of_its_oxygens_on_Si": 0.6, "share_of_its_oxygens_on_Hf": 0.7}}, "Si_O_Si_bridges": 41, "oxygens_on_one_Si": 13, "O_O_bonds": 0}, "structure_from_the_learned_potentials": {"cell_angstrom": [10.5, 10.5, 28.0], "elements": "O O Si O O O O Si Si O O Si O O O Si O O Si Si Si O O Si O O O Si O O Si Si O O O O O Si Si O O O Si Si O O Si O O Si O O O O O O O O O Si O Si Si O O O O Si Si O O Si O Hf O Hf O Hf Hf O O Hf Hf O O O O Hf O O O O O O O Hf O Hf O Hf O Hf O O Hf O O Hf O O O Hf O Hf O O O O O Hf O O O Hf O O O O Hf Hf O Hf Hf Hf O O O Hf O O O O O Hf Ce O Ce Yb O O O O O Yb O", "tags": "01110100010100111001001000001100110001001010111011101010000110101111011111221112112122221122211211111212211122222222111112111212122112122221122211111111111", "positions_angstrom": [[2.293, 9.936, 7.305], [7.813, 0.595, 10.026], [4.319, 10.472, 12.039], [2.669, 5.765, 10.524], [10.026, 10.475, 7.51], [9.232, 8.015, 14.108], [7.614, 9.796, 6.201], [3.198, 8.731, 6.711], [0.568, 2.601, 8.778], [3.706, 3.514, 10.951], [9.346, 1.275, 5.413], [4.806, 2.151, 14.348], [1.461, 1.271, 8.786], [9.196, 4.045, 5.545], [5.087, 3.219, 13.136], [6.533, 6.065, 9.915], [6.215, 7.312, 13.74], [6.15, 9.936, 8.357], [1.002, 10.329, 8.204], [7.69, 4.498, 11.492], [3.392, 6.002, 7.587], [3.493, 7.612, 7.863], [5.973, 4.728, 11.009], [0.441, 7.893, 5.91], [5.853, 1.203, 6.395], [0.282, 7.858, 7.552], [1.754, 5.787, 7.653], [6.083, 5.442, 6.852], [6.041, 7.287, 10.815], [5.218, 0.483, 10.777], [0.398, 6.431, 8.362], [9.341, 2.633, 6.334], [8.023, 5.025, 12.909], [8.029, 5.506, 10.22], [2.081, 8.043, 5.638], [0.166, 2.857, 7.236], [4.703, 9.292, 6.229], [2.908, 4.352, 9.827], [6.062, 10.117, 6.74], [10.09, 9.16, 5.329], [10.368, 5.875, 15.034], [6.029, 2.026, 8.856], [1.108, 4.871, 15.161], [9.2, 10.286, 6.105], [0.939, 9.583, 9.719], [1.49, 3.748, 9.413], [1.496, 9.486, 11.264], [9.614, 5.577, 7.767], [9.328, 0.97, 12.092], [4.667, 4.281, 12.025], [9.816, 2.349, 9.755], [6.267, 6.156, 8.295], [0.663, 6.068, 12.39], [4.55, 5.86, 6.386], [2.727, 0.022, 11.629], [10.116, 6.56, 5.398], [7.469, 5.895, 6.079], [5.995, 3.833, 6.856], [8.076, 2.392, 7.314], [6.278, 0.574, 9.556], [4.815, 8.977, 12.359], [9.087, 5.544, 6.19], [8.76, 1.676, 10.796], [3.85, 4.76, 8.556], [0.465, 9.439, 12.543], [0.9, 3.407, 14.517], [2.15, 8.003, 11.434], [1.432, 6.584, 11.115], [6.465, 2.39, 7.338], [7.84, 2.949, 11.213], [0.34, 6.66, 9.91], [6.198, 8.108, 12.285], [5.187, 7.671, 17.864], [8.264, 0.579, 18.575], [4.668, 0.531, 20.662], [8.16, 1.792, 22.24], [7.269, 10.105, 14.538], [1.133, 5.811, 18.542], [3.044, 3.198, 17.252], [6.406, 2.944, 22.669], [3.432, 2.405, 15.275], [4.501, 6.056, 14.736], [9.906, 4.378, 21.138], [2.778, 1.734, 18.654], [4.667, 5.78, 20.656], [9.913, 0.502, 22.615], [1.157, 0.536, 20.657], [4.662, 7.04, 22.238], [9.841, 9.613, 19.043], [6.209, 5.175, 15.33], [9.916, 8.193, 22.667], [8.163, 8.508, 20.854], [4.665, 8.507, 20.849], [6.411, 10.272, 19.09], [10.314, 7.128, 17.952], [4.661, 1.793, 22.24], [7.852, 2.292, 17.66], [4.614, 5.898, 18.475], [10.029, 1.617, 18.709], [6.504, 3.709, 16.759], [6.046, 2.294, 15.335], [1.158, 1.793, 22.239], [6.238, 4.74, 18.666], [1.157, 3.26, 20.848], [1.159, 7.044, 22.234], [1.077, 2.06, 16.861], [1.22, 4.564, 16.839], [9.784, 3.226, 17.436], [6.417, 0.502, 22.612], [4.66, 3.254, 20.846], [2.909, 5.751, 22.6], [9.913, 9.63, 21.141], [8.156, 5.786, 20.657], [2.908, 4.374, 21.135], [8.157, 3.259, 20.85], [1.152, 5.784, 20.654], [3.0, 9.767, 18.998], [4.067, 7.894, 15.419], [2.374, 5.81, 14.778], [8.882, 9.837, 13.285], [4.192, 4.891, 16.708], [2.91, 8.19, 22.666], [4.947, 2.508, 17.748], [4.635, 0.715, 18.573], [2.889, 4.519, 18.979], [6.411, 5.751, 22.613], [4.69, 10.179, 16.873], [6.41, 8.192, 22.671], [3.33, 8.659, 17.172], [6.416, 9.626, 21.143], [8.168, 0.535, 20.659], [1.211, 0.473, 18.369], [8.615, 7.93, 18.208], [6.409, 4.377, 21.14], [8.485, 4.281, 16.325], [9.908, 2.944, 22.667], [2.91, 0.501, 22.608], [8.162, 7.04, 22.242], [2.909, 2.942, 22.665], [2.681, 7.008, 18.156], [8.146, 9.622, 17.212], [1.162, 8.51, 20.844], [9.907, 5.752, 22.61], [2.913, 9.626, 21.141], [1.289, 1.253, 14.74], [4.217, 5.589, 12.804], [6.396, 8.914, 15.832], [8.204, 6.004, 14.778], [10.05, 0.46, 14.787], [10.079, 4.431, 18.964], [4.429, 0.804, 13.457], [7.517, 8.989, 12.073], [1.725, 9.892, 16.682], [0.707, 7.47, 13.853], [7.716, 7.208, 16.643]]}, "structure_after_r2SCAN": {"cell_angstrom": [10.5, 10.5, 28.0], "elements": "O O Si O O O O Si Si O O Si O O O Si O O Si Si Si O O Si O O O Si O O Si Si O O O O O Si Si O O O Si Si O O Si O O Si O O O O O O O O O Si O Si Si O O O O Si Si O O Si O Hf O Hf O Hf Hf O O Hf Hf O O O O Hf O O O O O O O Hf O Hf O Hf O Hf O O Hf O O Hf O O O Hf O Hf O O O O O Hf O O O Hf O O O O Hf Hf O Hf Hf Hf O O O Hf O O O O O Hf Ce O Ce Yb O O O O O Yb O", "tags": "01110100010100111001001000001100110001001010111011101010000110101111011111221112112122221122211211111212211122222222111112111212122112122221122211111111111", "positions_angstrom": [[2.293, 9.936, 7.305], [7.894, 0.566, 9.94], [4.429, 10.362, 11.952], [2.671, 5.677, 10.603], [10.026, 10.475, 7.51], [9.34, 8.098, 14.131], [7.614, 9.796, 6.201], [3.198, 8.731, 6.711], [0.568, 2.601, 8.778], [3.744, 3.397, 10.823], [9.346, 1.275, 5.413], [4.965, 2.022, 14.108], [1.461, 1.271, 8.786], [9.196, 4.045, 5.545], [5.304, 2.952, 12.814], [6.644, 5.958, 9.853], [6.379, 7.282, 13.622], [6.15, 9.936, 8.357], [1.002, 10.329, 8.204], [7.805, 4.391, 11.377], [3.392, 6.002, 7.587], [3.493, 7.612, 7.863], [6.084, 4.595, 10.838], [0.441, 7.893, 5.91], [5.853, 1.203, 6.395], [0.282, 7.858, 7.552], [1.754, 5.787, 7.653], [6.083, 5.442, 6.852], [6.217, 7.169, 10.776], [5.337, 0.456, 10.764], [0.398, 6.431, 8.362], [9.341, 2.633, 6.334], [8.15, 5.038, 12.734], [8.138, 5.352, 10.073], [2.081, 8.043, 5.638], [0.166, 2.857, 7.236], [4.703, 9.292, 6.229], [2.905, 4.323, 9.809], [6.062, 10.117, 6.74], [10.09, 9.16, 5.329], [10.491, 5.866, 14.883], [6.029, 2.026, 8.856], [1.23, 4.851, 14.801], [9.2, 10.286, 6.105], [0.909, 9.616, 9.722], [1.48, 3.754, 9.394], [1.595, 9.497, 11.206], [9.614, 5.577, 7.767], [9.521, 0.867, 11.963], [4.808, 4.09, 11.837], [9.818, 2.39, 9.738], [6.267, 6.156, 8.295], [0.754, 6.324, 12.437], [4.55, 5.86, 6.386], [2.845, 0.016, 11.542], [10.116, 6.56, 5.398], [7.469, 5.895, 6.079], [5.995, 3.833, 6.856], [8.076, 2.392, 7.314], [6.343, 0.573, 9.525], [4.926, 8.857, 12.192], [9.087, 5.544, 6.19], [8.836, 1.609, 10.748], [3.85, 4.76, 8.556], [0.7, 9.481, 12.597], [1.007, 3.429, 14.07], [2.289, 8.041, 11.194], [1.497, 6.636, 11.096], [6.465, 2.39, 7.338], [7.906, 2.823, 11.272], [0.374, 6.629, 9.913], [6.35, 8.057, 12.165], [5.316, 7.619, 17.379], [8.449, 0.523, 18.121], [4.854, 0.548, 20.188], [8.346, 1.81, 21.767], [7.321, 10.127, 14.335], [1.327, 5.746, 18.104], [3.182, 3.138, 16.838], [6.592, 2.961, 22.196], [3.561, 2.404, 14.914], [4.619, 6.004, 14.516], [10.092, 4.396, 20.665], [2.921, 1.674, 18.196], [4.853, 5.798, 20.183], [10.099, 0.519, 22.141], [1.343, 0.553, 20.184], [4.848, 7.057, 21.764], [10.075, 9.606, 18.608], [6.353, 5.136, 15.098], [10.102, 8.211, 22.194], [8.349, 8.526, 20.381], [4.851, 8.525, 20.376], [6.583, 10.247, 18.605], [10.548, 7.1, 17.561], [4.847, 1.81, 21.767], [8.035, 2.24, 17.28], [4.765, 5.855, 18.049], [10.214, 1.57, 18.242], [6.7, 3.635, 16.435], [6.212, 2.214, 15.065], [1.344, 1.81, 21.766], [6.375, 4.684, 18.286], [1.343, 3.277, 20.374], [1.345, 7.061, 21.761], [1.262, 1.964, 16.378], [1.387, 4.434, 16.452], [9.974, 3.169, 17.013], [6.603, 0.52, 22.139], [4.846, 3.272, 20.372], [3.096, 5.768, 22.126], [10.099, 9.648, 20.668], [8.342, 5.803, 20.184], [3.095, 4.391, 20.662], [8.344, 3.276, 20.376], [1.338, 5.801, 20.181], [3.156, 9.748, 18.549], [4.083, 7.871, 15.021], [2.492, 5.812, 14.508], [8.95, 9.827, 13.232], [4.268, 4.863, 16.322], [3.096, 8.208, 22.192], [5.087, 2.491, 17.364], [4.785, 0.692, 18.126], [3.067, 4.491, 18.553], [6.597, 5.768, 22.14], [4.795, 10.136, 16.452], [6.596, 8.21, 22.198], [3.438, 8.621, 16.76], [6.602, 9.643, 20.67], [8.354, 0.552, 20.186], [1.357, 0.404, 17.9], [8.862, 7.862, 17.931], [6.595, 4.395, 20.667], [8.658, 4.186, 15.93], [10.094, 2.962, 22.194], [3.096, 0.519, 22.135], [8.348, 7.058, 21.768], [3.095, 2.96, 22.192], [2.857, 6.965, 17.762], [8.372, 9.49, 16.848], [1.348, 8.528, 20.37], [10.093, 5.769, 22.136], [3.099, 9.644, 20.667], [1.313, 1.265, 14.256], [4.397, 5.371, 12.667], [6.539, 8.809, 15.629], [8.342, 5.981, 14.6], [10.053, 0.569, 14.632], [10.256, 4.401, 18.518], [4.55, 0.61, 13.389], [7.662, 8.95, 11.942], [1.786, 9.715, 16.244], [0.87, 7.627, 14.011], [7.84, 7.058, 16.523]]}, "run_times": ["melt and quench of 2 cells with the learned potential PET-MAD, 64 runs (155 atoms): 1,972 to 4,486 s each on 4 vCPUs (AMD EPYC, Intel Xeon).", "r²SCAN relaxation in VASP, 128 runs (155 atoms): 1,279 to 12,850 s each on 16 vCPUs (AMD EPYC, Intel Xeon).", "HSE06 single point in VASP, 4 runs (155 atoms): 1,274 to 2,523 s each on 16 vCPUs (AMD EPYC, Intel Xeon)."]}